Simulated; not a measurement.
{"formula": "Nb2AlC", "space_group": "P6_3/mmc", "property": "the elastic constants, and the bulk, shear and Young's moduli", "method": {"name": "small strains, starting from the crystal as relaxed in r²SCAN+D3", "program": "our DFT code", "run_in": "r²SCAN+D3", "as_run": ["Our DFT code strained the relaxed crystal, in r²SCAN+D3."], "in_general": "The cell is strained slightly along each independent direction, its atoms are relaxed, and the elastic constants are read from the stresses, in the ground state's own method and magnetic order. The moduli are Hill's means for a dense polycrystal at 0 K. They say how a perfect crystal gives at first, and nothing of when it yields or breaks. Our DFT code, VASP or ABINIT gives the forces and stresses, and our own scripts fit the constants to them. Outside our DFT code they also relax the atoms, and they correct VASP's stress for its cutoff."}, "notes": ["Our DFT code strained the relaxed crystal, in r²SCAN+D3."], "structure": {"cell": {"a": 3.089, "c": 13.893}, "sites": [["Nb", "4f", "1/3", "2/3", 0.5898], ["Al", "2c", "1/3", "2/3", 0.25], ["C", "2a", 0, 0, 0]], "relaxed_in": "r²SCAN+D3", "starting_structure": "a calculated one from the Materials Project"}, "values": {"bulk_modulus_in_GPa": 192, "shear_modulus_in_GPa": 124, "Young's_modulus_in_GPa": 305}, "notes_on_the_results": {"notes": ["Elastic constants in GPa (atoms relaxed under strains of about 2%, x along a and y in the plane of a and b): C₁₁ = 336, C₁₂ = 111, C₁₃ = 127, C₃₃ = 322, C₄₄ = 153.", "A polycrystal, by Hill's mean: bulk modulus 192 GPa, shear modulus 124 GPa, Young's modulus 305 GPa, Poisson's ratio 0.23."]}, "run_times": {"this_calculation": ["Our DFT code, r²SCAN+D3 relaxation in a fixed cell for the elastic constants, 4 runs (8 atoms, 2,420 k-points): from 14 s (4 steps) to 88 s (5 steps) on 16 vCPUs, summing to 3.5 min."]}}